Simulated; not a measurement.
{"formula": "Rb2(OH)Br", "space_group": "P2_1/m", "property": "point defect", "of": {"defect": "O vacancy"}, "method": {"name": "HSE06 supercell at one k-point, with the atoms held where r²SCAN+rVV10 left them after a search in PBEsol, and corrected for its size", "program": "VASP 6.6.1, with our DFT code for the band gap and the permittivities, and pydefect 0.10.1 for the correction", "known_error": "Seven anion vacancies' levels were 0.5 eV from measured ones on average."}, "notes": ["Charges from +2 to 0 were calculated, in a supercell of 50 atoms whose images lie 10.3 Å apart. There, at one mean-value k-point, away from Γ, VASP relaxed seven defect structures with PBEsol, and then, with r²SCAN+rVV10, the best at each charge that the defect held. A relaxation stops, often at its first step in the second functional, once it is predicted to gain under 4 meV more in the first or 8 meV in the second, and that gain is counted. One that runs out of steps may have up to 50 meV left. The size correction (after Kumagai and Oba) uses a static permittivity of 4.9 to 6.2 by axis.", "The remaining notes are on the crystal's structure and ground state.", "The gap in r²SCAN+rVV10 is typically 20 to 30% too narrow, by our tests."], "caution": "Some of these results are doubtful; see the notes after them.", "values": {"host_band_gap_eV": 5.05, "stable_charges": [2, 0], "further_charges_may_be_stable": true, "transition_levels": [{"charges": "+2/0", "above_valence_band_eV": 1.76, "below_conduction_band_eV": 3.29}]}, "structure": {"cell": {"a": 6.848, "b": 4.43, "c": 8.845, "beta": 108.38}, "sites": [["Rb", "2e", 0.207, 0.25, 0.3831], ["Rb", "2e", 0.2175, 0.25, 0.9643], ["O", "2e", 0.808, 0.25, 0.8291], ["H", "2e", 0.6595, 0.25, 0.7886], ["Br", "2e", 0.6764, 0.25, 0.3016]], "relaxed_in": "r²SCAN+rVV10", "starting_structure": "a calculated one from the Materials Project"}, "ground_state": {"method": "r²SCAN+rVV10", "program": "our DFT code", "energy_above_hull_meV_per_atom": 9, "magnetic_order": "none"}, "notes_on_the_results": {"notes": ["VASP then ran HSE06 on three of the defect's structures and on the perfect cell, with the atoms held. Those are the states that were stable in r²SCAN or might become so, and the hybrid hasn't tested any other charge. The valence-band top is the perfect cell's highest level, moved by r²SCAN's step from its k-point to the true top, and the gap of 5.0 eV is HSE06's by our DFT code.", "As the Fermi level rises through the gap, the defect's charge goes from +2 to 0. (+2/0) lies 1.76 eV above the valence-band top and 3.29 eV below the conduction-band bottom. It takes more than one electron at once (negative U), and there the charge +1 lies 0.61 eV higher. No negative state was found to be stable in the gap.", "Counting from the valence-band top, the study from r²SCAN+rVV10's energies, in the same gap, has (+2/0) at 1.57 eV.", "At a charge of +2, one H atom nearby moves 1.9 Å away from the site, and then has 2 Br at 1.70 to 1.73 Å. At a charge of 0, one H atom nearby moves 1.2 Å, into the empty site, and then has 5 Rb at 2.74 to 2.95 Å.", "No run was made at a negative charge, since the search stops where PBEsol shows no level of the defect's own for more electrons, so such a state isn't ruled out.", "At a charge of 0 it has in effect become H on O's site beside a vacancy of H. No barrier to that change was calculated, so a plain vacancy may persist, with other levels. Only the nearest neighbours are listed, so longer bonds may be left out.", "HSE06 often makes so wide a gap too narrow, by a few tenths of an eV or, in the widest, by over 2 eV, so levels may lie further from one edge or both than is given, and one just inside the true gap may be missed."]}, "run_times": {"this_property": ["Our DFT code, r²SCAN single point, 2 runs (10 atoms): 7 s (36 k-points) and 13 s (144 k-points) on 4 vCPUs (AMD EPYC).", "Our DFT code, r²SCAN single point with band energies (10 atoms, 36 k-points, bands at 96 k-points): 9 s on 16 vCPUs (AMD EPYC).", "Our DFT code, r²SCAN single point with band energies (10 atoms, 36 k-points, bands at 37 k-points): 7 s on 4 vCPUs (AMD EPYC).", "Our DFT code, HSE06 single point with band energies (10 atoms, 30 k-points, bands at 3 k-points): 73 s on 16 vCPUs (Intel Xeon).", "Our DFT code, r²SCAN single point with band energies (10 atoms, 80 k-points, bands at 4 k-points): 9 s on 4 vCPUs (Intel Xeon).", "Our DFT code, r²SCAN DFPT Γ-point phonons, permittivity and Born charges with their ground state (10 atoms, 36 k-points, further k-points of its own for the field's response): 23 s on 16 vCPUs (Intel Xeon).", "pydefect, finite-size charge corrections, 9 runs: 2 to 3 s each on 4 vCPUs (AMD EPYC), summing to 20 s.", "Its runs, timed or not, include those on the perfect crystal, and the semilocal search for the defect's structures."]}}